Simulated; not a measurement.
{"formula": "MgTiPd14", "space_group": "P4/mmm", "property": "plasma frequency and Fermi velocity", "method": {"name": "r²SCAN", "program": "The DFT code and BoltzTraP2 26.3.1", "known_error": "In our tests on 28 metals, its plasma frequencies missed the measured ones by 13% in the median and were mostly too high, most of all in the magnets Fe and FeSn, at 1.7 and 2.6 times the measured."}, "notes": ["The sums over the Fermi surface are at 300 K, without spin–orbit coupling. The plasma frequency is Drude's, unscreened. All electrons are taken to have one mean free path λ, which isn't calculated. Correlations that make electrons heavier are left out."], "caution": "Some of these results are doubtful; see the notes after them.", "structure": {"cell": {"a": 5.538, "c": 7.794}, "sites": [["Mg", "1a", 0, 0, 0], ["Ti", "1c", 0.5, 0.5, 0], ["Pd", "1b", 0, 0, 0.5], ["Pd", "1d", 0.5, 0.5, 0.5], ["Pd", "2e", 0, 0.5, 0.5], ["Pd", "2f", 0, 0.5, 0], ["Pd", "8r", 0.2529, 0.2529, 0.245]], "relaxed_in": "r²SCAN", "starting_structure": "a calculated one from the Alexandria database"}, "values": {"plasma_frequency_eV": 4.11, "rms_fermi_velocity_1e5_m_per_s": 3.39, "resistivity_times_mean_free_path_1e-16_ohm_m2": 11.9, "lowest_plasma_frequency_eV": 3.69, "highest_plasma_frequency_eV": 4.31, "resistivity_times_mean_free_path_along_best_axis_1e-16_ohm_m2": 11.1, "resistivity_times_mean_free_path_along_worst_axis_1e-16_ohm_m2": 13.8}, "ground_state": {"method": "r²SCAN", "program": "dft", "energy_above_hull_meV_per_atom": 23, "magnetic_order": "none"}, "notes_on_the_results": {"notes": ["The plasma frequency is 4.31 eV in the ab plane and 3.69 along c, with a root mean square of 4.11. On their own k-mesh, these sums have 0.84 states per eV and atom at the Fermi level.", "The resistivity times λ is 11.1 × 10⁻¹⁶ Ω m² in the ab plane and 13.8 along c, with a harmonic mean of 11.9.", "A check of the slopes at some points suggests that the interpolation makes the plasma frequency about 5% too low."]}, "run_times": {"this_property": ["r²SCAN single point with band energies, 40 runs (16 atoms, 245 k-points): from 24 s (bands at 40 k-points) to 97 s (bands at 320 k-points) on 16 vCPUs (Intel Xeon), summing to 32 min.", "BoltzTraP2, band interpolation and Boltzmann transport, 5 runs (16 atoms, 15 bands): from 4 s (40 irreducible k-points) to 19 s (1,404 irreducible k-points) on 4 vCPUs (AMD EPYC), summing to 42 s.", "BoltzTraP2, band interpolation and Boltzmann transport, 2 runs (16 atoms, 15 bands): 76 s (3,672 irreducible k-points) and 9.0 min (10,115 irreducible k-points) on 32 vCPUs.", "Together these used 14 vCPU-hours."]}}